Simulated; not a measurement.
{"formula": "InCrO4", "space_group": "Cmcm", "property": "band gap", "method": {"name": "HSE06, without phonons or spin–orbit coupling", "program": "dft", "known_error": "In our tests on 44 magnetic insulators of 3d metals, HSE06 missed the measured gap, mostly an edge of absorption, by 0.7 eV on average, and was usually too wide."}, "notes": ["HSE06's band edges were sought on its k-mesh, at points where the ground state's bands lie at or near their edges, and where its own levels pointed to a narrower gap. So a place that symmetry doesn't fix is usually taken from those bands, and is only rough.", "HSE06 can hold up moments and open a false gap in a compound that is really a metal, as many with one d electron or a mixed valence are.", "HSE06 with spin–orbit coupling isn't set up here for magnets.", "Spin–orbit coupling, which is left out, may change this gap.", "Coordinates of k are in the reciprocal axes of the conventional cell.", "The remaining notes are on the crystal's structure and ground state.", "r²SCAN+U can choose the wrong magnetic order, or give one to a crystal that really has none."], "caution": "The crystal's structure or ground state is in some doubt; see the notes after the results.", "structure": {"cell": {"a": 5.728, "b": 8.249, "c": 6.678}, "sites": [["In", "4a", 0, 0, 0], ["Cr", "4c", 0, 0.3634, 0.25], ["O", "8f", 0, 0.2596, 0.0391], ["O", "8g", 0.2411, 0.9787, 0.25]], "relaxed_in": "r²SCAN+U (U = 1 eV on Cr)", "starting_structure": "a calculated one from the Open Quantum Materials Database"}, "values": {"band_gap_eV": 2.28, "gap_type": "direct", "valence_top_at": "near k = (0.57, 0, 0.5)", "conduction_bottom_at": "near k = (0.57, 0, 0.5)", "least_direct_gap_eV": 2.28, "band_gap_with_spin_orbit_eV": null, "sizes_of_the_largest_moments_within_atomic_spheres_μB": {"Cr": 0.79}}, "ground_state": {"method": "r²SCAN+U", "program": "dft", "energy_above_hull_meV_per_atom": 73, "band_gap_eV": 0.56, "magnetic_order": "antiferromagnetic", "kind_of_order_is_decided_in_this_method": false}, "notes_on_the_results": {"notes": ["The valence bands are as high at the zone-boundary point k = (0.5, 0.5, 0.5), to within 0.01 eV.", "The remaining notes are on the crystal's structure and ground state.", "The magnetic order is undecided, since the lowest states are too close to rank with confidence.", "The gap depends on the order: in r²SCAN+U and on the same k-points, another state, with a net moment of 1.0 μB per formula unit, has a gap that is 0.37 eV narrower."]}, "run_times": {"this_property": ["HSE06 single point with band energies (12 atoms, 48 k-points, bands at 6 k-points, spin-polarised): 28 s on 16 vCPUs (AMD EPYC)."]}}